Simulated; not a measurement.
{"formula": "Cu2SbBr6", "space_group": "C2/m", "property": "relaxed structure and formation energy", "method": {"name": "r²SCAN+U+rVV10 (U = 3 eV on Cu)", "program": "dft", "known_error": "On oxides, oxysalts and halides of mono- and divalent Cu in our tests, each left out of the fit of its elements' energies, it missed measured formation enthalpies by 0.02 eV per atom on average. Its competing phases and elements may have used any of our builds. Put on one zero, their energies agreed within 0.13 meV per atom in nine of ten, but about one magnetic run in fifty ended in another state."}, "notes": ["The values with spin–orbit coupling rest on a further run, with no atom moved and the spins started along c. All the others leave it out.", "The hull is built from a list of measured and predicted phases of these elements, in the same method. Most of those were relaxed by a learned potential and then loosely by DFT, which in a few left the potential's cell as it was.", "The energies of the metals with a U, and of O₂, F₂ and Cl₂, each have a shift that is fitted to measured formation enthalpies.", "The states at the Fermi level are averaged over about 0.1 eV.", "A label such as Br1 counts that element's sites, in the structure's order.", "Our list of phases has no other structure of this formula, so none was compared.", "r²SCAN+U+rVV10 can choose the wrong magnetic order, or give one to a crystal that really has none."], "caution": "Some of these results are doubtful; see the notes after them.", "structure": {"cell": {"a": 14.862, "b": 3.905, "c": 9.111, "beta": 98.8}, "sites": [["Cu", "4i", 0.2008, 0, 0.3907], ["Sb", "2a", 0, 0, 0], ["Br", "4i", 0.0415, 0, 0.3077], ["Br", "4i", 0.2108, 0, 0.6615], ["Br", "4i", 0.3663, 0, 0.0199]], "relaxed_in": "r²SCAN+U+rVV10 (U = 3 eV on Cu)", "before_relaxation": {"source": "a calculated one from the Alexandria database", "space_group": "C2/m", "cell": {"a": 15.833, "b": 3.873, "c": 10.445, "beta": 102.87}, "sites": [["Cu", "4i", 0.2027, 0, 0.3412], ["Sb", "2a", 0, 0, 0], ["Br", "4i", 0.0512, 0, 0.281], ["Br", "4i", 0.2092, 0, 0.6435], ["Br", "4i", 0.373, 0, 0.0183]]}}, "values": {"formation_energy_eV_per_atom": -0.503, "energy_above_hull_meV_per_atom": 57, "band_gap_eV": 0.0, "states_at_fermi_level_per_eV_per_atom": 0.38, "unenhanced_sommerfeld_coefficient_mJ_per_K2_per_mol_of_atoms": 0.89, "density_g_per_cm3": 4.63, "volume_Å3_per_atom": 29.03, "magnetic_order": "ferromagnetic", "kind_of_order_is_decided_in_this_method": false, "net_moment_μB_per_formula_unit": 1.0, "formation_energy_with_spin_orbit_eV_per_atom": -0.498, "band_gap_with_spin_orbit_eV": 0.0, "states_at_fermi_level_with_spin_orbit_per_eV_per_atom": 0.42, "dimensions_of_bonding": 2, "is_polar": false, "nearest_neighbours_Å": {"Cu–Br": 2.37, "Sb–Br": 2.78}, "neighbours": {"Cu": "4 Br (1 at 2.37, 2 at 2.44 and 1 at 2.45 Å) [CuBr₄ tetrahedron, angles 103 to 119°]", "Sb": "6 Br (2 at 2.78 and 4 at 2.81 Å) [SbBr₆ octahedron]", "Br1": "1 Cu at 2.37 Å and 1 Sb at 2.78 Å (Cu–Br–Sb 112°)", "Br2": "3 Cu (2 at 2.44 and 1 at 2.45 Å)", "Br3": "2 Sb at 2.81 Å (88° apart)"}, "shortest_distances_of_other_pairs_Å": {"Cu–Cu": 3.0, "Sb–Sb": 3.91}, "lowest_mixture_of_other_formulas": [{"formula": "SbBr3", "space_group": "Pnma", "share_of_atoms": 0.444, "formation_energy_eV_per_atom": -0.663, "structure_is_from": "the Materials Project"}, {"formula": "Cu3Br4", "space_group": "P-43m", "share_of_atoms": 0.389, "formation_energy_eV_per_atom": -0.489, "structure_is_from": "OQMD"}, {"formula": "CuBr2", "space_group": "C2/m", "share_of_atoms": 0.167, "formation_energy_eV_per_atom": -0.451, "structure_is_from": "the Materials Project"}], "energy_above_that_mixture_meV_per_atom": 57}, "notes_on_the_results": {"notes": ["DFT reaches this structure both by itself and after a learned potential has taken the relaxation's first steps. No distortion of lower symmetry was looked for, except any that an order of spins or orbitals brings, so the crystal may be unstable against one.", "The crystal's relaxation moved far from the starting structure.", "Through its 4 Br, Cu shares edges with 2 Cu, and corners with 2 Cu (Cu–Br–Cu 106°) and 1 Sb. Through its 6 Br, Sb shares edges with 2 Sb, and corners with 2 Cu.", "The strongest bonds, judged by their lengths, form layers, and the shortest contact between those is Br–Br at 3.80 Å.", "The formation energy is relative to Cu's fitted energy, rhombohedral Sb and solid Br₂.", "The magnetic order is undecided, since the lowest states are too close to rank with confidence.", "Occupations of the d shells' natural orbitals, out of 1 for each spin, with U = 3 eV on Cu: Cu, majority 1.00 × 4, 0.99 and minority 0.99 × 3, 0.95, 0.85.", "The crystal comes out as a metal with its U, which suits insulators: a U favours moments, and an order of charges or orbitals that would open a gap can be missed."]}, "run_times": {"relaxation_and_ground_state": ["The learned potential PET-MAD, first guess at the structure, which DFT may not use (9 atoms): 11 s on 4 vCPUs (Intel Xeon).", "r²SCAN+U+rVV10 single point, 7 runs (9 atoms): from 16 s (36 k-points, spin-polarised) to 30 s (60 k-points, spin-polarised, light settings) on 4 vCPUs (Intel Xeon), summing to 2.3 min.", "r²SCAN+U+rVV10 single point, 16 runs (spin-polarised, light settings): from 7 s (18 atoms, 40 k-points) to 78 s (36 atoms, 36 k-points) on 16 vCPUs (Intel Xeon), summing to 5.2 min.", "r²SCAN+U+rVV10 search for the lowest filling of the orbitals, 2 runs (9 atoms, 10 k-points, spin-polarised, light settings): 30 to 35 s each on 4 vCPUs (Intel Xeon).", "r²SCAN+U+rVV10 relaxation, 5 runs (spin-polarised): from 14 s (9 atoms, 60 k-points, 2 steps) to 52 s (9 atoms, 144 k-points, 8 steps) on 16 vCPUs (Intel Xeon), summing to 2.5 min.", "r²SCAN+U+rVV10 single point with band energies, 3 runs (9 atoms, 400 k-points, spin-polarised): from 30 s (bands at 55 k-points) to 80 s (bands at 277 k-points) on 16 vCPUs (Intel Xeon), summing to 2.5 min.", "r²SCAN+U+rVV10 single point with density of states (9 atoms, 80 k-points, 640-point k-mesh for the density of states, spin-polarised): 28 s on 16 vCPUs (Intel Xeon).", "r²SCAN+U+rVV10+SOC single point with density of states (9 atoms, 80 k-points, 640-point k-mesh for the density of states): 90 s on 16 vCPUs (Intel Xeon).", "Together these used 3.5 vCPU-hours."]}}